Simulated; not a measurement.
{"formula": "La4Ge3", "space_group": "I-43d", "property": "Seebeck coefficient against doping and temperature", "of": {"carriers": "holes"}, "method": {"name": "Boltzmann equation at a constant relaxation time, on r²SCAN's bands with spin–orbit coupling", "program": "The DFT code and BoltzTraP2 26.3.1", "known_error": "In our tests on six undoped semimetals at 300 K, it had the wrong sign in four, and missed the measured coefficients by 9 to 177 μV/K. In later tests with the DFT code on ScAs and WSi₂, whose bands overlap by over 1 eV, it had the right signs, and missed their small coefficients by up to 7 μV/K. In our tests on 18 doped crystals with gaps under 1 eV in r²SCAN, it missed 76 measured coefficients by 24 μV/K in the median, and nine in ten by under 100."}, "notes": ["BoltzTraP2 interpolated the bands from 99 k-points that symmetry leaves distinct, and misses further points near the edges by about 2 meV.", "Each mass is that of one parabolic band with as many holes and the same conductivity or Seebeck coefficient. Those are of the holes alone, and count the undoped crystal's own among them.", "While one sign of carrier conducts, the coefficient depends on how the relaxation time changes with energy, and not on its length. The second set of values has scattering in proportion to the density of states, which in doped crystals missed measurements by more, nearly always falling short, and sometimes had the wrong sign. Among undoped semimetals it had the measured sign in CoSi, NbP, NbAs, TaAs and ScAs, but on r²SCAN's bands not in Fe₂VAl.", "Doping only moves the Fermi level in the static crystal's bands, which is crude at 10²¹ per cm³. Phonon drag and polarons are left out, and whether the crystal can be so doped or so heated isn't calculated."], "caution": "Some of these results are doubtful; see the notes after them.", "values": {"net_doping_per_cm3": [1e+18, 1e+19, 1e+20, 1e+21], "seebeck_coefficient_microvolt_per_K": {"300 K": [-2, 36, 56, 38], "600 K": [39, 50, 93, 61], "900 K": [41, 45, 75, 80]}, "seebeck_coefficient_with_scattering_by_density_of_states_microvolt_per_K": {"300 K": [52, 46, 7, -56], "600 K": [50, 48, 19, -69], "900 K": [40, 39, 26, -53]}, "conductivity_over_relaxation_time_1e18_per_ohm_m_s": {"300 K": [3.0, 3.2, 11, 38], "600 K": [6.2, 6.4, 10, 33], "900 K": [10, 10, 12, 28]}, "undoped_seebeck_coefficient_microvolt_per_K": {"300 K": -6, "600 K": 38, "900 K": 41}, "undoped_seebeck_coefficient_with_scattering_by_density_of_states_microvolt_per_K": {"300 K": 52, "600 K": 51, "900 K": 40}, "undoped_conductivity_over_relaxation_time_1e18_per_ohm_m_s": {"300 K": 3.0, "600 K": 6.2, "900 K": 10}, "undoped_carriers_of_each_sign_per_cm3": {"300 K": 1.2e+19, "600 K": 4e+19, "900 K": 1.2e+20}, "fermi_level_below_the_valence_band_top_eV": {"300 K": [0.06, 0.08, 0.2, 0.43], "600 K": [0.1, 0.1, 0.18, 0.39], "900 K": [0.12, 0.12, 0.16, 0.35]}, "conductivity_mass_in_electron_masses": {"300 K": [0.19, 0.2, 0.26, 0.74], "600 K": [0.26, 0.26, 0.32, 0.85], "900 K": [0.45, 0.46, 0.5, 1.0]}, "seebeck_mass_in_electron_masses": {"300 K": [0.31, 0.33, 0.42, 1.3], "600 K": [0.42, 0.42, 0.48, 1.0], "900 K": [0.6, 0.61, 0.65, 0.98]}, "highest_power_factor_over_relaxation_time_1e10_W_per_m_K2_s": {"300 K": 5.5, "600 K": 13, "900 K": 18}, "doping_at_that_power_factor_per_cm3": {"300 K": 1e+21, "600 K": 8e+20, "900 K": 7e+20}, "seebeck_coefficient_at_that_power_factor_microvolt_per_K": {"300 K": 38, "600 K": 66, "900 K": 87}, "overlap_of_these_bands_eV": 0.08}, "structure": {"cell": {"a": 9.397}, "sites": [["La", "16c", 0.0656, 0.0656, 0.0656], ["Ge", "12a", 0.375, 0, 0.25]], "relaxed_in": "r²SCAN", "starting_structure": "a calculated one from the Open Quantum Materials Database"}, "ground_state": {"method": "r²SCAN", "program": "dft", "energy_above_hull_meV_per_atom": 0, "magnetic_order": "none"}, "notes_on_the_results": {"notes": ["The undoped crystal's own electrons and holes change the coefficient by 10 μV/K or more up to 10¹⁹ per cm³ at 300 K, up to 10²⁰ at 600 K and up to 10²⁰ at 900 K, and the second set's often at heavier doping and lower temperature too. Those values, of which some even have their sign reversed, hang on the overlap, and on giving electrons and holes the same relaxation time. r²SCAN can close a real gap. HSE06 gives these bands no gap.", "The bands have an overlap of 0.08 eV, against an overlap of 0.18 eV without spin–orbit coupling. A narrow gap or an overlap can change much with the method, and these results with it. r²SCAN puts empty f bands too low and filled ones too high, so these results would be unreliable if the narrow f bands of La lay near a band edge, which this calculation doesn't tell.", "Within 0.3 eV of their top, the valence bands have maxima at Γ (one valley) and at Γ (one valley, 0.12 eV lower).", "If the real crystal has a gap, even HSE06 may leave it too narrow or closed, since the structure was relaxed without one, which can move the bonds that set it.", "The undoped values hang on the overlap, and the coefficient above all on the assumption that electrons and holes have the same relaxation time. At 300 K the two sets disagree even in its sign, so the bands alone don't settle it.", "The highest power factor is sought among the dopings of 10¹⁷ to 10²¹ per cm³ that give the coefficient the carriers' own sign, and leave the Fermi level within 0.5 eV of the overlap. At 300 K it is still rising at one of those limits. At 300, 600 and 900 K its coefficient is under 100 μV/K in size, so the carriers' own conduction of heat would leave a poor thermoelectric.", "The remaining notes are on the crystal's structure and ground state.", "The ground state's bands, in r²SCAN, touch or overlap only slightly, and that functional can close a real gap."]}, "run_times": {"this_property": ["r²SCAN+SOC single point with band energies, 4 runs (14 atoms, 5×5×5 k-mesh): from 34 s (bands at 10 k-points) to 71 s (bands at 53 k-points) on 16 vCPUs (AMD EPYC), summing to 3.9 min.", "BoltzTraP2, band interpolation and Boltzmann transport (14 atoms, 30 bands, 99 irreducible k-points): 9 s on 4 vCPUs (AMD EPYC).", "BoltzTraP2, band interpolation and search for valleys (14 atoms, 30 bands, 99 irreducible k-points): 7 s on 4 vCPUs (AMD EPYC).", "Together these used 64 vCPU-minutes."]}}